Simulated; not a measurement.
{"formula": "Zr2FeIn", "space_group": "P4/mmm", "property": "orbital make-up of the electronic states", "method": {"name": "r²SCAN, with Löwdin's projections of the states", "program": "our DFT code", "known_error": "In our tests on 61 crystals, our DFT code and VASP agreed within 0.05 eV on a centre and 1 point on a share nine times in ten, but another choice of orbitals often changes a share by 10 to 60% of itself, and typically moves a centre by 0.1 eV, or by 0.3 for an early metal's d and 0.7 for a metal's p."}, "notes": ["Our DFT code projects the states on free atoms' orbitals, made orthogonal by Löwdin's method, and our own script averages over energy, so counts and shares are approximate.", "A shell's centre is the mean energy of the middle 80% of its filled states, over all its element's atoms, and its marks are the means around their 10% and 90% points. Its count includes its share of the bonds, so a formally empty shell has one too.", "Energies are from the Fermi level, and states are counted down to −12 eV, or −17 for Zr 4d, In 5s and In 5p. A shell may have gaps between its marks, so its centre is a mean and needn't be a level. Weight in a distant band can pull a mark far out, and the centre too.", "Densities of states are of both spins, and are converged to about 5%, except beside narrow peaks and in dips. Those at the Fermi level are averaged over about 0.1 eV, so beside a steep edge they take in its tail.", "The rest of the states lies in shells that aren't named, such as most elements' outer s, or in no orbital, as between the atoms. Most metals' empty p shells aren't projected on, so their neighbours' counts and shares take in part of that weight.", "These states are calculated without spin–orbit coupling, which would split In 5p.", "The remaining notes are on the crystal's structure and ground state.", "r²SCAN puts the magnetic metals Cr, Fe and Co too low in energy beside many of their compounds, so one that has been made can seem unstable, most of all where that element is among its competing phases.", "r²SCAN can give a metal moments that are too large, or that the real one lacks, and can choose the wrong order."], "structure": {"cell": {"a": 3.302, "c": 7.166}, "sites": [["Zr", "2g", 0, 0, 0.2136], ["Fe", "1c", 0.5, 0.5, 0], ["In", "1d", 0.5, 0.5, 0.5]], "relaxed_in": "r²SCAN", "starting_structure": "a calculated one from the Alexandria database"}, "values": {"filled_shells": {"Zr 4d": {"electrons_per_atom": 3.1, "centre_eV": -2.05, "lower_mark_eV": -4.3, "upper_mark_eV": -0.5}, "Fe 3d": {"electrons_per_atom": 6.8, "centre_eV": -2.02, "lower_mark_eV": -3.3, "upper_mark_eV": -0.7}, "In 5s": {"electrons_per_atom": 1.1, "centre_eV": -6.24, "lower_mark_eV": -8.2, "upper_mark_eV": -3.2}, "In 5p": {"electrons_per_atom": 2.4, "centre_eV": -2.72, "lower_mark_eV": -6.2, "upper_mark_eV": -0.8}}, "states_at_the_fermi_level_per_eV_per_atom": 0.42, "mean_states_per_eV_per_atom_in_ranges_from_the_fermi_level": {"−1.5 to 0 eV": 0.9, "−0.3 to 0 eV": 0.46, "0 to 0.3 eV": 0.59, "0 to 1.5 eV": 0.91}, "shares_at_the_fermi_level_percent": {"Zr 4d": 64, "Fe 3d": 19, "In 5p": 8, "In 5s": 1, "the rest": 9}, "states_at_the_fermi_level_per_eV_per_atom_of_its_element": {"Zr 4d": 0.53, "Fe 3d": 0.32, "In 5s": 0.01, "In 5p": 0.14}}, "ground_state": {"method": "r²SCAN", "program": "our DFT code", "energy_above_hull_meV_per_atom": 86, "magnetic_order": "ferromagnetic"}, "notes_on_the_results": {"notes": ["Within 1.5 eV of the Fermi level the density of states, per eV and atom and averaged over about 0.1 eV, is highest (1.56) at +1.40 eV. Within 1.5 eV of the Fermi level it is lowest (0.38) at −0.05 eV."]}, "run_times": {"this_property": ["Our DFT code, r²SCAN single point with density of states (4 atoms, 605 k-points, 3,600-point k-mesh for the density of states, spin-polarised): 45 s on 4 vCPUs (Intel Xeon)."]}}